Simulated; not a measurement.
{"formula": "TaS3", "space_group": "P2_1/m", "property": "Seebeck coefficient against doping and temperature", "of": {"carriers": "holes"}, "method": {"name": "Boltzmann equation at a constant relaxation time, on HSE06's bands with spin–orbit coupling, as our own script fitted them to its levels and r²SCAN's", "program": "The DFT code and BoltzTraP2 26.3.1", "known_error": "In our tests on 16 doped crystals with gaps under 1 eV in r²SCAN, it missed 66 measured coefficients by 20 μV/K in the median, and nine in ten by under 70. Our checks add no k-points between the lines that a note describes, so a value can occasionally be off by several times what they show, above all where many bands cross near an edge, as in a supercell."}, "notes": ["The undoped values hang on the gap, and the coefficient above all on the assumption that electrons and holes have the same relaxation time. At 300 K they hold only for a perfect crystal, since a real one's defects can outnumber so few carriers.", "Each mass is that of one parabolic band with as many holes and the same conductivity or Seebeck coefficient. Those are of the holes alone, and count the undoped crystal's own among them.", "The values without an axis are for grains of all orientations side by side. In so low a symmetry the axes are the conductivity's principal ones, which are found anew at each doping and temperature.", "While one sign of carrier conducts, the coefficient depends on how the relaxation time changes with energy, and not on its length. The second set of values has scattering in proportion to the density of states, which in doped crystals missed measurements by more, nearly always falling short, and sometimes had the wrong sign.", "The highest power factor is sought among the dopings of 10¹⁷ to 10²¹ per cm³ that give the coefficient the carriers' own sign, and leave the Fermi level within 0.5 eV of the gap.", "Doping only moves the Fermi level in the static crystal's bands, which is crude at 10²¹ per cm³. Phonon drag and polarons are left out, and whether the crystal can be so doped or so heated isn't calculated.", "The remaining notes are on the crystal's structure and ground state.", "A crystal with this formula and space group has been made, but this one began from another, predicted structure, and needn't have the same arrangement of atoms."], "caution": "Some of these results are doubtful; see the notes after them.", "values": {"net_doping_per_cm3": [1e+18, 1e+19, 1e+20, 1e+21], "seebeck_coefficient_microvolt_per_K": {"300 K": [620, 422, 230, 72], "600 K": [130, 472, 302, 112], "900 K": [-54, 102, 317, 139]}, "seebeck_coefficient_with_scattering_by_density_of_states_microvolt_per_K": {"300 K": [568, 371, 184, 47], "600 K": [-344, 298, 264, 93], "900 K": [-276, -238, 210, 124]}, "seebeck_coefficient_by_axis_microvolt_per_K": {"best conducting": {"300 K": [622, 424, 234, 80], "600 K": [-44, 497, 308, 116], "900 K": [-178, -39, 332, 136]}, "second": {"300 K": [623, 425, 232, 65], "600 K": [446, 453, 301, 115], "900 K": [179, 350, 310, 152]}, "third": {"300 K": [600, 403, 209, 43], "600 K": [-140, 403, 270, 79], "900 K": [-117, -115, 257, 109]}}, "conductivity_over_relaxation_time_1e18_per_ohm_m_s": {"300 K": [0.028, 0.28, 2.7, 23], "600 K": [0.072, 0.24, 2.3, 20], "900 K": [0.58, 0.57, 2.0, 17]}, "conductivity_over_relaxation_time_by_axis_1e18_per_ohm_m_s": {"best conducting": {"300 K": [0.047, 0.46, 4.5, 40], "600 K": [0.091, 0.41, 4.0, 36], "900 K": [0.85, 0.74, 3.5, 31]}, "second": {"300 K": [0.027, 0.27, 2.7, 22], "600 K": [0.084, 0.24, 2.2, 19], "900 K": [0.54, 0.67, 2.0, 17]}, "third": {"300 K": [0.012, 0.11, 1.1, 6.5], "600 K": [0.04, 0.084, 0.75, 5.2], "900 K": [0.34, 0.29, 0.6, 4.2]}}, "undoped_seebeck_coefficient_microvolt_per_K": {"300 K": -148, "600 K": -90, "900 K": -71}, "undoped_seebeck_coefficient_with_scattering_by_density_of_states_microvolt_per_K": {"300 K": -752, "600 K": -397, "900 K": -277}, "undoped_seebeck_coefficient_by_axis_microvolt_per_K": {"best conducting": {"300 K": -387, "600 K": -238, "900 K": -190}, "second": {"300 K": 406, "600 K": 198, "900 K": 142}, "third": {"300 K": -424, "600 K": -181, "900 K": -99}}, "undoped_conductivity_over_relaxation_time_1e18_per_ohm_m_s": {"300 K": 0.00025, "600 K": 0.074, "900 K": 0.59}, "undoped_conductivity_over_relaxation_time_by_axis_1e18_per_ohm_m_s": {"best conducting": {"300 K": 0.00034, "600 K": 0.1, "900 K": 0.87}, "second": {"300 K": 0.00023, "600 K": 0.069, "900 K": 0.54}, "third": {"300 K": 0.00017, "600 K": 0.047, "900 K": 0.35}}, "undoped_carriers_of_each_sign_per_cm3": {"300 K": 3400000000000000.0, "600 K": 1.1e+18, "900 K": 1e+19}, "fermi_level_below_the_valence_band_top_eV": {"300 K": [-0.12, -0.06, 0.0, 0.12], "600 K": [-0.28, -0.18, -0.06, 0.1], "900 K": [-0.32, -0.29, -0.14, 0.07]}, "conductivity_mass_in_electron_masses": {"300 K": [0.99, 1.0, 1.0, 1.2], "600 K": [1.2, 1.2, 1.2, 1.4], "900 K": [1.4, 1.4, 1.4, 1.6]}, "seebeck_mass_in_electron_masses": {"300 K": [2.7, 2.7, 2.7, 2.5], "600 K": [2.4, 2.4, 2.4, 2.1], "900 K": [2.1, 2.1, 2.1, 1.8]}, "highest_power_factor_over_relaxation_time_1e10_W_per_m_K2_s": {"300 K": 17, "600 K": 31, "900 K": 37}, "doping_at_that_power_factor_per_cm3": {"300 K": 3e+20, "600 K": 4e+20, "900 K": 6e+20}, "seebeck_coefficient_at_that_power_factor_microvolt_per_K": {"300 K": 152, "600 K": 177, "900 K": 184}, "gap_of_these_bands_eV": 0.49}, "structure": {"cell": {"a": 9.404, "b": 3.386, "c": 9.869, "beta": 107.43}, "sites": [["Ta", "2e", 0.0529, 0.25, 0.3294], ["Ta", "2e", 0.37, 0.25, 0.8078], ["S", "2e", 0.1157, 0.25, 0.6028], ["S", "2e", 0.4307, 0.25, 0.0896], ["S", "2e", 0.5901, 0.25, 0.3679], ["S", "2e", 0.7387, 0.25, 0.6007], ["S", "2e", 0.7983, 0.25, 0.1297], ["S", "2e", 0.9188, 0.25, 0.8396]], "relaxed_in": "r²SCAN+rVV10", "starting_structure": "a guess, made by putting other elements into another crystal's structure, and relaxing or resizing it with learned potentials"}, "ground_state": {"method": "r²SCAN+rVV10", "program": "dft", "energy_above_hull_meV_per_atom": 8, "magnetic_order": "none"}, "notes_on_the_results": {"notes": ["The bands are r²SCAN's, corrected by a fit to HSE06's own levels at 38 k-points. Near the edges the fit misses a point that is left out of it by about 4 meV, on average.", "The bands have a gap of 0.49 eV, against a gap of 0.16 eV in r²SCAN with spin–orbit coupling.", "Within 0.3 eV of their top, the valence bands have maxima at a point near k = (0.38, 0.16, −0.15) (4 valleys) and at a point near k = (0.19, 0, −0.08) (one valley, 0.27 eV lower). Here k is in the reciprocal axes of the conventional cell. Valleys with a barrier of under 15 meV between them count as one. Where two bands cross, the interpolation can make the crossing look like a valley.", "The sums count the calculated bands' states within 1.2 eV of the band edges, with BoltzTraP2's limit on the Fermi function's argument (fd._FD_XMAX) set to 60. For the second set, our script finds the mean squared velocity at each energy in bins of 0.005 meV, on up to eight randomly shifted k-meshes.", "BoltzTraP2 interpolated the bands from 2,183 k-points that symmetry leaves distinct, and misses further points near the edges by about 1 meV. The crystal's lattice planes lie up to 9.4 Å apart, so each k-point near a band edge was put on a line of 16 across the zone, at right angles to those planes. As a check, the sums were repeated with lines of half as many, and with a Fourier series that is smoother from one line to the next, each time with other random shifts. That changes the given tables of Seebeck coefficients and conductivities by 3% or less, with a coefficient's size taken as at least 86 μV/K and at most 500.", "The undoped crystal's own electrons and holes change the coefficient by 10 μV/K or more up to 10¹⁹ per cm³ at 600 K and up to 10²⁰ at 900 K, and the second set's often at heavier doping and lower temperature too. Those values, of which some even have their sign reversed, hang on the gap, and on giving electrons and holes the same relaxation time.", "The remaining notes are on the crystal's structure and ground state.", "The crystal lies 8 meV per atom above another structure of this formula, a measured one (COD 4514335) in space group P2_1/m too but with its atoms arranged differently.", "In r²SCAN+rVV10, a gap as narrow as this crystal's is often half the real one, or less."]}, "run_times": {"this_property": ["r²SCAN single point (16 atoms, 36 k-points): 9 s on 4 vCPUs (AMD EPYC).", "r²SCAN single point (16 atoms, 140 k-points): 8 s on 16 vCPUs (AMD EPYC).", "r²SCAN single point with band energies, 3 runs (16 atoms, 84 k-points): from 7 s (bands at 17 k-points) to 15 s (bands at 150 k-points) on 16 vCPUs (AMD EPYC), summing to 30 s.", "r²SCAN+SOC single point with band energies, 9 runs (16 atoms, 60 k-points): from 15 s (bands at 44 k-points) to 62 s (bands at 87 k-points) on 16 vCPUs, summing to 5.3 min.", "Gaussian-process model of a hybrid's correction to the bands, 3 runs: 2 to 3 s each on 4 vCPUs (AMD EPYC), summing to 8 s.", "HSE06+SOC single point with band energies, 2 runs (16 atoms, 18 k-points, light settings): 68 s (bands at 12 k-points) and 90 s (bands at 18 k-points) on 16 vCPUs (AMD EPYC).", "r²SCAN+SOC single point with band energies, 15 runs (16 atoms, 60 k-points): from 65 s to 3.3 min (both of those: bands at 116 k-points) on 16 vCPUs (Intel Xeon), summing to 29 min.", "BoltzTraP2, band interpolation and Boltzmann transport, 3 runs (16 atoms, 10 bands): from 32 s (1,097 irreducible k-points) to 71 s (2,183 irreducible k-points) on 4 vCPUs (AMD EPYC), summing to 2.4 min.", "BoltzTraP2, band interpolation and search for valleys (16 atoms, 10 bands, 443 irreducible k-points): 8 s on 4 vCPUs (AMD EPYC).", "Together these used 10 vCPU-hours."]}}